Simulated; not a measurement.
{"formula": "NaAg2InF6", "space_group": "P2_1/c", "property": "orbital make-up of the electronic states", "method": {"name": "r²SCAN, with Löwdin's projections of the states", "program": "our DFT code", "known_error": "In our tests on 61 crystals, our DFT code and VASP agreed within 0.05 eV on a centre and 1 point on a share nine times in ten, but another choice of orbitals often changes a share by 10 to 60% of itself, and typically moves a centre by 0.1 eV, or by 0.3 for an early metal's d and 0.7 for a metal's p."}, "notes": ["Our DFT code projects the states on free atoms' orbitals, made orthogonal by Löwdin's method, and our own script averages over energy, so counts and shares are approximate.", "A shell's centre is the mean energy of the middle 80% of its filled states, over all its element's atoms, and its marks are the means around their 10% and 90% points. Its count includes its share of the bonds, so a formally empty shell has one too.", "What a shell has below the lowest energy that is counted, as in the 2s bands of N, O and F, is left out, so its count can be short.", "Energies are from the valence-band top, and states are counted down to −12 eV, or −17 for In 5s. A shell may have gaps between its marks, so its centre is a mean and needn't be a level. Weight in a distant band can pull a mark far out, and the centre too.", "The shares of the highest filled and the lowest empty state are means over any states that are degenerate with them. Those within 0.3 eV can differ, since a flatter band nearby can outweigh that state.", "These states are calculated without spin–orbit coupling, which would split In 5p.", "The remaining notes are on the crystal's structure and ground state.", "r²SCAN puts Cu's and Ag's filled d levels too high, so such a compound's gap is typically 1 to 2 eV too narrow, and can close."], "caution": "Some of these results are doubtful; see the notes after them.", "values": {"filled_shells": {"Ag 4d": {"electrons_per_atom": 10.0, "centre_eV": -0.58, "lower_mark_eV": -2.2, "upper_mark_eV": -0.2}, "In 5s": {"electrons_per_atom": 0.4, "centre_eV": -6.02, "lower_mark_eV": -6.1, "upper_mark_eV": -5.8}, "In 5p": {"electrons_per_atom": 0.6, "centre_eV": -4.52, "lower_mark_eV": -4.8, "upper_mark_eV": -3.0}, "F 2p": {"electrons_per_atom": 5.6, "centre_eV": -3.53, "lower_mark_eV": -4.8, "upper_mark_eV": -2.2}}, "shares_within_0.3_eV_of_the_valence_band_top_percent": {"Ag 4d": 82, "F 2p": 17, "the rest": 1}, "shares_within_0.3_eV_of_the_conduction_band_bottom_percent": {"In 5s": 12, "F 2p": 6, "In 5p": 1, "the rest": 81}, "shares_of_the_highest_filled_state_percent": {"Ag 4d": 79, "F 2p": 21, "the rest": 1}, "shares_of_the_lowest_empty_state_percent": {"In 5s": 12, "F 2p": 4, "the rest": 84}}, "structure": {"cell": {"a": 5.775, "b": 5.942, "c": 9.993, "beta": 124.56}, "sites": [["Na", "2a", 0, 0, 0], ["Ag", "4e", 0.2275, 0.0552, 0.747], ["In", "2d", 0.5, 0, 0.5], ["F", "4e", 0.1575, 0.1925, 0.4468], ["F", "4e", 0.2464, 0.7151, 0.433], ["F", "4e", 0.3753, 0.0471, 0.2609]], "relaxed_in": "r²SCAN", "starting_structure": "a calculated one from the Alexandria database"}, "ground_state": {"method": "r²SCAN", "program": "our DFT code", "energy_above_hull_meV_per_atom": 0, "magnetic_order": "none"}, "notes_on_the_results": {"notes": ["The rest of the states lies in shells that aren't named, such as most elements' outer s, or in no orbital, as between the atoms. At the conduction-band bottom it is so large that the named shells are a poor description. Most metals' empty p shells aren't projected on, so their neighbours' counts and shares take in part of that weight."]}, "run_times": {"this_property": ["Our DFT code, r²SCAN single point with density of states (20 atoms, 75 k-points, 700-point k-mesh for the density of states): 88 s on 16 vCPUs (Intel Xeon)."]}}